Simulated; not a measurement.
{"formula": "CaSc2O4", "space_group": "Fd-3m", "property": "point defect", "of": {"defect": "interstitial O"}, "method": {"name": "HSE06 supercell at one k-point, with the atoms held where r²SCAN left them after a search in PBEsol, and corrected for its size", "program": "VASP 6.6.1, with our DFT code for the band gap and the permittivities, and pydefect 0.10.1 for the correction", "known_error": "This sort of defect wasn't checked systematically, but donors' levels deeper than 0.1 eV were 0.3 eV from measured ones on average, and anion vacancies' 0.5 eV; it binds localised holes less deeply than our study in r²SCAN, by up to 2 eV in the widest gaps."}, "notes": ["Each charge's spin was chosen at a k-point that splits degenerate levels, and in PBEsol unless another came close there, so a higher one may be the true one. Only its likeliest places were calculated, so a lower one may have been missed. Only the nearest neighbours are listed, so longer bonds may be left out.", "The remaining notes are on the crystal's structure and ground state.", "The gap in r²SCAN is typically 20 to 30% too narrow, by our tests."], "caution": "Some of these results are doubtful; see the notes after them.", "structure": {"origin_choice": 2, "cell": {"a": 9.068}, "sites": [["Ca", "8a", 0.125, 0.125, 0.125], ["Sc", "16d", 0.5, 0.5, 0.5], ["O", "32e", 0.2662, 0.2662, 0.2662]], "relaxed_in": "r²SCAN", "starting_structure": "a calculated one from the Open Quantum Materials Database"}, "values": {"host_band_gap_eV": 5.57, "stable_charges": [1, 0, -2], "transition_levels": [{"charges": "+1/0", "above_valence_band_eV": 0.77, "below_conduction_band_eV": 4.81}, {"charges": "0/-2", "above_valence_band_eV": 2.94, "below_conduction_band_eV": 2.63}]}, "ground_state": {"method": "r²SCAN", "program": "our DFT code", "energy_above_hull_meV_per_atom": 25, "magnetic_order": "none"}, "notes_on_the_results": {"notes": ["Charges from +2 to −2 were calculated, in a supercell of 84 atoms whose images lie 11.1 Å apart. There, at one mean-value k-point, away from Γ, VASP relaxed 15 defect structures with PBEsol, and then, with r²SCAN, the best at each charge that the defect held. A relaxation stops, often at its first step in the second functional, once it is predicted to gain under 4 meV more in the first or 8 meV in the second, and that gain is counted. One that runs out of steps may have up to 50 meV left. The size correction (after Kumagai and Oba) uses a static permittivity of 16.3.", "VASP then ran HSE06 on five of the defect's structures and on the perfect cell, with the atoms held. Those are the states that were stable in r²SCAN or might become so, and the hybrid hasn't tested any other charge. The valence-band top is the perfect cell's highest level, moved by r²SCAN's step from its k-point to the true top, and the gap of 5.6 eV is HSE06's by our DFT code.", "As the Fermi level rises through the gap, the defect's charge goes from +1 to 0, then −2. (+1/0) lies 0.77 eV above the valence-band top and 4.81 eV below the conduction-band bottom. (0/−2) lies 2.94 eV above the valence-band top and 2.63 eV below the conduction-band bottom. It takes more than one electron at once (negative U), and there the charge −1 lies 0.17 eV higher.", "Counting from the valence-band top, the study from r²SCAN's energies, in the same gap, has (+1/0) at 0.85 eV; (0/−1) at 2.74 eV; (−1/−2) at 2.80 eV. That study's energy at a charge of −1 isn't plain r²SCAN's, whose self-interaction tends to spread a carrier. The trapped hole's energy is taken from its orbital, as calculated in the same structure without that carrier.", "At a charge of −2, it has 2 Sc at 1.95 to 2.12 Å and 2 Ca at 2.27 Å, and one O atom has moved 1.3 Å away from it. At a charge of 0, it has 1 O at 1.51 Å, and one O atom has moved 0.9 Å away from it. At a charge of +1, with one unpaired electron and 80% of the atoms' spin on two O, it has 1 O at 1.40 Å, and one O atom has moved 0.9 Å away from it.", "At a charge of +1, HSE06 leaves a force of 2.0 eV/Å, net of any in the perfect cell, on an atom, so that state might gain up to some tenths of an eV by relaxing. With self-interaction taken out, the study in r²SCAN traps a hole 2.80 eV from the valence-band top, at a charge of −1. Methods can differ by half an eV or more on such a carrier, even on one structure.", "HSE06 often makes so wide a gap too narrow, by a few tenths of an eV or, in the widest, by over 2 eV, so levels may lie further from one edge or both than is given, and one just inside the true gap may be missed.", "The remaining notes are on the crystal's structure and ground state.", "The crystal lies 25 meV per atom above another structure of this formula, a measured one (COD 1528585) in space group Pnma."]}, "run_times": {"this_property": ["Our DFT code, r²SCAN single point (14 atoms, 4×4×4 k-mesh): 6 s on 4 vCPUs (Intel Xeon).", "Our DFT code, HSE06 single point with band energies (14 atoms, 3×3×3 k-mesh, bands at 1 k-point): 11 s on 16 vCPUs (Intel Xeon).", "Our DFT code, r²SCAN single point with band energies (14 atoms, 5×5×5 k-mesh, bands at 4 k-points): 6 s on 4 vCPUs (Intel Xeon).", "Our DFT code, r²SCAN DFPT Γ-point phonons, permittivity and Born charges with their ground state (14 atoms, 4×4×4 k-mesh, further k-points of its own for the field's response): 21 s on 16 vCPUs (AMD EPYC).", "pydefect, finite-size charge corrections, 25 runs: 1 to 3 s each on 4 vCPUs, summing to 51 s.", "Its runs, timed or not, include those on the perfect crystal, and the semilocal search for the defect's structures."]}}